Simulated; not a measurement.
{"formula": "SrRu4P3", "space_group": "P4/mmm", "property": "plasma frequency and Fermi velocity", "method": {"name": "r²SCAN", "program": "The DFT code and BoltzTraP2 26.3.1", "known_error": "In our tests on 28 metals, its plasma frequencies missed the measured ones by 13% in the median and were mostly too high, most of all in the magnets Fe and FeSn, at 1.7 and 2.6 times the measured."}, "notes": ["BoltzTraP2 interpolated the bands from 2400 irreducible k-points. The sums over the Fermi surface are at 300 K, without spin–orbit coupling. The plasma frequency is Drude's, unscreened. All electrons are taken to have one mean free path λ, which isn't calculated. Correlations that make electrons heavier are left out."], "values": {"plasma_frequency_eV": 4.14, "rms_fermi_velocity_1e5_m_per_s": 4.13, "resistivity_times_mean_free_path_1e-16_ohm_m2": 13.5, "lowest_plasma_frequency_eV": 2.62, "highest_plasma_frequency_eV": 4.72, "resistivity_times_mean_free_path_along_best_axis_1e-16_ohm_m2": 10.5, "resistivity_times_mean_free_path_along_worst_axis_1e-16_ohm_m2": 31.6}, "structure": {"cell": {"a": 3.991, "c": 8.352}, "sites": [["Sr", "1a", 0, 0, 0], ["Ru", "4i", 0, 0.5, 0.3352], ["P", "1b", 0, 0, 0.5], ["P", "2h", 0.5, 0.5, 0.2035]], "relaxed_in": "r²SCAN", "starting_structure": "a calculated one from the Alexandria database"}, "ground_state": {"method": "r²SCAN", "program": "dft", "energy_above_hull_meV_per_atom": 69, "magnetic_order": "none"}, "notes_on_the_results": {"notes": ["The plasma frequency is 4.72 eV in the ab plane and 2.62 along c, with a root mean square of 4.14. On their own k-mesh, these sums have 0.64 states per eV and atom at the Fermi level.", "The resistivity times λ is 10.5 × 10⁻¹⁶ Ω m² in the ab plane and 31.6 along c, with a harmonic mean of 13.5."]}, "run_times": {"this_property": ["r²SCAN single point with band energies, 2 runs (8 atoms, 384 k-points): 15 s (bands at 65 k-points) and 16 s (bands at 164 k-points) on 4 vCPUs (AMD EPYC).", "r²SCAN single point with band energies, 8 runs (8 atoms, 384 k-points): from 8 s (bands at 320 k-points) to 14 s (bands at 936 k-points) on 16 vCPUs (AMD EPYC), summing to 88 s.", "BoltzTraP2, band interpolation and Boltzmann transport, 5 runs (8 atoms, 10 bands): from 5 s (65 irreducible k-points) to 41 s (2,400 irreducible k-points) on 4 vCPUs (Intel Xeon), summing to 70 s.", "Together these used 30 vCPU-minutes."]}}